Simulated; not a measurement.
{"property": "binding energies and charge levels of a defect pair", "host": "silicon", "formula": "Si", "space_group": "Fd-3m", "defect": "Sb on a site of Si next to Sb on a site of Si", "symbol": "Sb_Si–Sb_Si", "method": "The defects' values and the gaps are calculated by DFT, and not measured. The main ones are the hybrid HSE06's, with r²SCAN's beside them where those were obtained. The program is the DFT code, a plane-wave PAW code, at 420 eV, with one mean-value k-point in each supercell. In every functional the cell is held at r²SCAN's lattice, and the host's sites and the distances between them are r²SCAN's. At each charge r²SCAN relaxed many starts in the small cell (sites, bonds made or broken, spins and random moves), and the best of those in the main cell. HSE06 then relaxed the best few at the charges that might be stable, with further starts where a carrier might settle on one atom. In the main cell the lowest states' energies add r²SCAN's change from that k-point to a 2×2×2 mesh. Charged cells have Kumagai and Oba's correction (Phys. Rev. B 89, 195205), by our own code, with the static permittivity. Band edges are the perfect crystal's in the same functional, a hybrid's from a coarse mesh plus r²SCAN's change to a fine one, and they aren't shifted to the measured gap. As a check of the size, r²SCAN's lowest structures were relaxed again in the large cell. There is no spin–orbit coupling, dispersion term or vibrational energy. Each run's spin is collinear and fixed. Open shells with no net spin were tried only on dangling bonds in a covalent crystal, or where some moments had turned over by themselves. Holes on separate anions were mostly tried only with parallel spins, so their net spin is undecided.", "known_error": "Against 60 measured levels of pairs, most of them in Si and none a deep one in an oxide, this method's HSE06 missed by 0.09 eV on average and by at most 0.42, so close levels or spins may be in the wrong order, and 14 of the 60 came out metastable or at or beyond a band's edge. Against 18 measured binding energies HSE06 missed by 0.21 eV on average and by at most 0.74, nearly always binding too strongly. Other functionals' values weren't checked against measurements. Levels in wide-gap oxides and nitrides are probably less sure, since they move with the share of exact exchange. The large cell moved about 95% of r²SCAN's levels and bindings by 0.09 eV or less, though it tends to move a layered host's further. Searching 61 defects again, with three times the random moves, found a lower state in HSE06 for 5 of them, by 0.2 to 0.5 eV, and at 7 of 183 stable charges.", "definitions": "The two parts are nearest neighbours of their kinds of site, and an interstitial lies beside its partner or on an atom beside it. A binding energy is the separate parts' energy less the pair's, so it's positive where they attract. At a fixed charge the parts share it in the cheapest way that their counted states allow, which may leave a hole (h⁺) or an electron (e⁻) to the crystal. At a given Fermi level each has its own stable charge, and electrons come and go at that level. A neutral defect is the lowest of its neutral state and its charged ones with their carriers given to the crystal, at the band's edge or self-trapped. Each charge has the lowest sites, shape and spin that were found for it, so a level may join states on unlike sites. Levels are thermodynamic. Stable charges, structures and unlabelled values are HSE06's. A level at or just beyond an edge is of a localised state, and may lie inside the real gap, above all where HSE06's is too narrow. Another functional's values are for the same charges, from its own valence band, and may lie outside its own gap. They're left out where no such state was obtained in it, or its lowest isn't counted. A state isn't counted if a carrier has over 30% of its weight spread on the far half of the atoms, so shallow, hydrogen-like levels are missing, and such a donor or acceptor shows as charged across the gap. Nor is one in which the host breaks down at an extreme charge, by joining its anions with more holes than the parts bring or by further atoms leaving their sites, though most that have a milder charge's shape do count, as do most pairs with v_O at +2. Such states weren't searched in full. A state's energy is its cell's less the perfect cell's, with its electrons exchanged at the valence band's top and no reservoir for its atoms. Its nearest atoms are in Å from its middle. An atom's moment is the spin in its share of the cell, which can be a neighbour's dangling bond's. A small v is a vacancy.", "notes_with_values_in_HSE06_unless_they_name_another_method": [], "band_gap_eV": {"HSE06": 1.14, "r2SCAN": 0.77}, "binding_energies": {"at_fixed_charge": [{"reaction": "Sb_Si(+1) + Sb_Si(+1) → Sb_Si–Sb_Si(+2)", "binding_eV": {"HSE06": -0.56, "r2SCAN": -0.55, "r2SCAN_in_the_large_cell": -0.54}}, {"reaction": "Sb_Si(+1) + Sb_Si(+1) + e⁻ → Sb_Si–Sb_Si(+1)", "binding_eV": {"HSE06": -0.3}}, {"reaction": "Sb_Si(+1) + Sb_Si(+1) + 2 e⁻ → Sb_Si–Sb_Si(0)", "binding_eV": {"HSE06": -0.24}}], "by_fermi_level_in_HSE06": [{"fermi_level": "the valence band's top", "reaction": "Sb_Si(+1) + Sb_Si(+1) → Sb_Si–Sb_Si(+2)", "binding_eV": {"HSE06": -0.56}}, {"fermi_level": "mid-gap", "reaction": "Sb_Si(+1) + Sb_Si(+1) → Sb_Si–Sb_Si(+2)", "binding_eV": {"HSE06": -0.56}}, {"fermi_level": "the conduction band's bottom", "reaction": "Sb_Si(+1) + Sb_Si(+1) + 2 e⁻ → Sb_Si–Sb_Si(0)", "binding_eV": {"HSE06": -0.24}}], "between_neutral_defects_in_HSE06": {"binding_eV": {"HSE06": -0.24}, "with_their_carriers_in_the_crystal": ["Sb_Si(+1)"]}, "further_apart_in_r2SCAN": {"charge": 2, "about": "Some pairings beyond nearest neighbours, on the nearest pair's kinds of site, each relaxed once at its spin, with no search. A negative energy means that it's bound more strongly.", "pairings": [{"sites_apart_Å": 3.85, "energy_above_the_nearest_pair_eV": {"r2SCAN": -0.2}}, {"sites_apart_Å": 4.52, "energy_above_the_nearest_pair_eV": {"r2SCAN": -0.28}}, {"sites_apart_Å": 5.45, "energy_above_the_nearest_pair_eV": {"r2SCAN": -0.3}}]}}, "stable_charges_in_HSE06": [2, 1, 0], "charge_transition_levels": [{"transition": "(+2/+1)", "above_valence_band_eV": {"HSE06": 0.88, "r2SCAN": 0.56, "r2SCAN_in_the_large_cell": 0.56}, "below_conduction_band_in_HSE06_eV": 0.26}, {"transition": "(+1/0)", "above_valence_band_eV": {"HSE06": 1.09}, "below_conduction_band_in_HSE06_eV": 0.06}], "parts_alone": {"Sb_Si": {"stable_charges_in_HSE06": [1], "charge_transition_levels": []}}, "states": [{"method": "HSE06, with r²SCAN's change to the finer mesh in its energy", "charge": 2, "stable_for_fermi_levels_eV": [0.0, 0.88], "net_spin_μB": 0, "structure": "One Sb lies on a 4-fold site of Si, with 3 Si at 2.55 Å and 1 Sb at 2.75 Å. One Sb lies on a 4-fold site of Si, with 3 Si at 2.55 Å and 1 Sb at 2.75 Å. Those two atoms are 2.75 Å apart.", "energy_eV": {"HSE06": -11704.189}, "of_which_Kumagai_Oba_correction_eV": 0.61, "nearest_atoms": ["Sb -0.80 0.79 0.80", "Sb 0.80 -0.79 -0.80", "Si -2.19 2.19 -0.82", "Si 2.19 -2.19 0.82", "Si 0.82 2.19 2.19", "Si -0.82 -2.19 -2.19", "Si 2.19 0.82 -2.19", "Si -2.19 -0.82 2.19"]}, {"method": "HSE06, with r²SCAN's change to the finer mesh in its energy", "charge": 1, "stable_for_fermi_levels_eV": [0.88, 1.09], "net_spin_μB": 1, "structure": "One Sb lies on a 4-fold site of Si, with 3 Si at 2.54 to 2.55 Å and 1 Sb at 2.80 Å. One Sb lies on a 4-fold site of Si, with 3 Si at 2.54 to 2.55 Å and 1 Sb at 2.80 Å. Those two atoms are 2.80 Å apart. No atom near it has a moment of 0.1 μB.", "energy_eV": {"HSE06": -11703.305}, "of_which_Kumagai_Oba_correction_eV": 0.217, "nearest_atoms": ["Sb 0.80 0.80 0.82", "Sb -0.80 -0.80 -0.82", "Si -2.20 0.81 -2.20", "Si 2.20 -0.81 2.20", "Si 0.81 -2.20 -2.20", "Si -0.81 2.20 2.20", "Si 2.19 2.19 -0.81", "Si -2.19 -2.19 0.81"]}, {"method": "HSE06, with r²SCAN's change to the finer mesh in its energy", "charge": 0, "stable_for_fermi_levels_eV": [1.09, 1.14], "net_spin_μB": 0, "structure": "One Sb lies on a 4-fold site of Si, with 3 Si at 2.54 to 2.55 Å and 1 Sb at 2.83 Å. One Sb lies on a 4-fold site of Si, with 3 Si at 2.54 to 2.55 Å and 1 Sb at 2.83 Å. Those two atoms are 2.83 Å apart.", "energy_eV": {"HSE06": -11702.218}, "of_which_Kumagai_Oba_correction_eV": 0, "nearest_atoms": ["Sb 0.80 -0.85 -0.80", "Sb -0.80 0.85 0.80", "Si 2.21 -2.21 0.81", "Si -0.81 -2.21 -2.21", "Si 0.81 2.21 2.21", "Si -2.21 2.21 -0.81", "Si 2.18 0.80 -2.18", "Si -2.18 -0.80 2.18"]}], "search": {"charges_tried": [-2, -1, 0, 1, 2, 3, 4], "r2SCAN_relaxations_in_the_small_cell": 243, "r2SCAN_relaxations_in_the_main_cell": 11, "HSE06_relaxations": 3}, "host_crystal": {"lattice": "relaxed in r²SCAN", "primitive_cell_Å": ["0.0000 2.7221 -2.7221", "-2.7221 -2.7221 0.0000", "0.0000 2.7221 2.7221"], "atoms_Å": ["Si -2.0415 0.6805 -2.0416", "Si -0.6805 2.0416 2.0416"], "static_permittivity_in_r2SCAN_xx_yy_zz": [11.7, 11.7, 11.7], "supercells": {"small": {"atoms": 64, "nearest_image_Å": 10.9}, "main": {"atoms": 216, "nearest_image_Å": 16.3, "matrix": [[-3, -6, -3], [-3, 0, 3], [-3, 0, -3]], "k_point": [0.23, -0.23, -0.25]}, "large": {"atoms": 512, "nearest_image_Å": 21.8}}}, "run_times": ["search of many r²SCAN relaxations, four at a time, in the small cell, 9 runs (64 atoms): 246 to 886 s each on 16 vCPUs (AMD EPYC, Intel Xeon).", "r²SCAN relaxation, in the main cell, 15 runs: 70 to 255 s each on 8 vCPUs (AMD EPYC).", "HSE06 band edges, in the primitive cell (2 atoms): 7 s on 32 vCPUs (AMD EPYC).", "r²SCAN band edges, in the primitive cell, 2 runs (2 atoms): 6 to 14 s each on 32 vCPUs (AMD EPYC).", "HSE06 relaxation, in the main cell, 4 runs: 7 to 16 s each on one H100.", "r²SCAN single point, in the main cell on 2×2×2 k-points, 12 runs: 87 to 290 s each on 16 vCPUs (AMD EPYC, Intel Xeon).", "r²SCAN single point, in the main cell, 3 runs: 52 to 128 s each on 8 vCPUs (AMD EPYC).", "r²SCAN relaxation, in the large cell: 113 s on 32 vCPUs (AMD EPYC).", "r²SCAN relaxation, in the large cell, 3 runs: 8 to 14 s each on one H100."]}